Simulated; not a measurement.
{"formula": "Sr2Mg(BO3)2", "space_group": "R-3m", "property": "Seebeck coefficient against doping and temperature", "of": {"carriers": "holes"}, "method": {"name": "Boltzmann equation at a constant relaxation time, on r²SCAN's bands with spin–orbit coupling", "program": "The DFT code and BoltzTraP2 26.3.1", "known_error": "In our only tests with gaps over 1 eV in r²SCAN, on three oxides and TiCoSb, whose gaps reach 2.2 eV, it fell short of all 14 measured coefficients, typically by a third."}, "notes": ["BoltzTraP2 interpolated the bands from 98 k-points that symmetry leaves distinct, and misses further points near the edges by about 1 meV.", "Each mass is that of one parabolic band with as many holes and the same conductivity or Seebeck coefficient.", "The values without an axis are for grains of all orientations side by side.", "While one sign of carrier conducts, the coefficient depends on how the relaxation time changes with energy, and not on its length. The second set of values has scattering in proportion to the density of states, which in doped crystals missed measurements by more, nearly always falling short, and sometimes had the wrong sign.", "The highest power factor is sought among the dopings of 10¹⁷ to 10²¹ per cm³ that give the coefficient the carriers' own sign, and leave the Fermi level within 0.5 eV of the gap.", "Doping only moves the Fermi level in the static crystal's bands, which is crude at 10²¹ per cm³. Phonon drag and polarons are left out, and whether the crystal can be so doped or so heated isn't calculated.", "The remaining notes are on the crystal's structure and ground state.", "The gap in r²SCAN is typically 20 to 30% too narrow, by our tests."], "caution": "The crystal's structure or ground state is in some doubt; see the notes after the results.", "structure": {"cell": {"a": 5.189, "c": 15.957}, "sites": [["Sr", "6c", 0, 0, 0.2207], ["Mg", "3a", 0, 0, 0], ["B", "6c", 0, 0, 0.4145], ["O", "18h", 0.1534, 0.8466, 0.5858]], "relaxed_in": "r²SCAN", "starting_structure": "a calculated one from the Open Quantum Materials Database"}, "values": {"net_doping_per_cm3": [1e+18, 1e+19, 1e+20, 1e+21], "seebeck_coefficient_microvolt_per_K": {"300 K": [552, 355, 171, 50], "600 K": [646, 448, 255, 97], "900 K": [703, 505, 309, 136]}, "seebeck_coefficient_with_scattering_by_density_of_states_microvolt_per_K": {"300 K": [497, 301, 125, 21], "600 K": [588, 390, 199, 46], "900 K": [639, 441, 246, 74]}, "seebeck_coefficient_by_axis_microvolt_per_K": {"a": {"300 K": [552, 355, 171, 50], "600 K": [646, 448, 255, 97], "900 K": [704, 506, 310, 137]}, "c": {"300 K": [550, 353, 168, 40], "600 K": [638, 440, 246, 86], "900 K": [692, 494, 299, 127]}}, "conductivity_over_relaxation_time_1e18_per_ohm_m_s": {"300 K": [0.022, 0.22, 2.2, 18], "600 K": [0.02, 0.2, 2.0, 17], "900 K": [0.018, 0.18, 1.8, 16]}, "conductivity_over_relaxation_time_by_axis_1e18_per_ohm_m_s": {"a": {"300 K": [0.031, 0.31, 3.0, 25], "600 K": [0.028, 0.28, 2.8, 24], "900 K": [0.026, 0.25, 2.5, 22]}, "c": {"300 K": [0.0051, 0.051, 0.49, 3.6], "600 K": [0.0045, 0.045, 0.43, 3.4], "900 K": [0.0038, 0.038, 0.37, 3.1]}}, "fermi_level_below_the_valence_band_top_eV": {"300 K": [-0.1, -0.04, 0.03, 0.2], "600 K": [-0.26, -0.14, -0.01, 0.19], "900 K": [-0.44, -0.26, -0.08, 0.16]}, "conductivity_mass_in_electron_masses": {"300 K": [1.3, 1.3, 1.3, 1.6], "600 K": [1.4, 1.4, 1.4, 1.6], "900 K": [1.5, 1.5, 1.6, 1.8]}, "seebeck_mass_in_electron_masses": {"300 K": [1.6, 1.6, 1.6, 1.7], "600 K": [1.6, 1.6, 1.6, 1.7], "900 K": [1.7, 1.7, 1.7, 1.8]}, "highest_power_factor_over_relaxation_time_1e10_W_per_m_K2_s": {"300 K": 6.5, "600 K": 17, "900 K": 29}, "doping_at_that_power_factor_per_cm3": {"300 K": 2e+20, "600 K": 5e+20, "900 K": 8e+20}, "seebeck_coefficient_at_that_power_factor_microvolt_per_K": {"300 K": 136, "600 K": 141, "900 K": 148}, "gap_of_these_bands_eV": 5.19}, "ground_state": {"method": "r²SCAN", "program": "dft", "energy_above_hull_meV_per_atom": 14, "magnetic_order": "none"}, "notes_on_the_results": {"notes": ["The bands have a gap of 5.19 eV, against a gap of 5.19 eV without spin–orbit coupling.", "Within 0.3 eV of their top, the valence bands have maxima at Γ (one valley) and at the zone-boundary point k = (0, 0, 1.5) (one valley, 0.23 eV lower). Here k is in the reciprocal axes of the conventional cell. Valleys with a barrier of under 15 meV between them count as one.", "The remaining notes are on the crystal's structure and ground state.", "The crystal lies 14 meV per atom above another structure of this formula, a measured one (COD 2215221) in space group C2/m."]}, "run_times": {"this_property": ["r²SCAN+SOC single point with band energies, 3 runs (11 atoms, 108 k-points): from 9 s (bands at 22 k-points) to 18 s (bands at 44 k-points) on 16 vCPUs (Intel Xeon), summing to 39 s.", "BoltzTraP2, band interpolation and Boltzmann transport (11 atoms, 11 bands, 98 irreducible k-points): 8 s on 4 vCPUs (AMD EPYC).", "BoltzTraP2, band interpolation and search for valleys (11 atoms, 11 bands, 98 irreducible k-points): 3 s on 4 vCPUs (AMD EPYC).", "Together these used 11 vCPU-minutes."]}}